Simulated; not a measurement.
{"formula": "Cs3PmBi2Te6", "space_group": "C2/m", "property": "relaxed structure and formation energy", "method": {"name": "r²SCAN+rVV10", "program": "Our DFT code, and our DFT code for spin–orbit coupling"}, "notes": ["A learned potential took the relaxation's first steps, and DFT finished it. No distortion of lower symmetry was looked for, except any that an order of spins or orbitals brings, so the crystal may be unstable against one.", "The values with spin–orbit coupling rest on a further run, with no atom moved. All the others leave it out. In our tests on four compounds of Pb, formation energies lay 0.12 eV per atom below measured enthalpies on average without the coupling, and 0.03 below with it.", "The hull is built from a list of measured and predicted phases of these elements, in the same method. Most of those were relaxed by a learned potential and then loosely by DFT, which in a few left the potential's cell as it was.", "The density takes Pm's mass number as 145.", "A label such as Cs1 counts that element's sites, in the structure's order.", "The formation energy is relative to bcc Cs, double hcp Pm, rhombohedral Bi and trigonal Te.", "Our list of phases has no other structure of this formula, so none was compared.", "Pm is calculated as trivalent, with its 4f electrons held in the core, so their moment and levels are left out. Its PAW file is pslibrary's, regenerated with an added f projector that was set by agreement with VASP.", "Promethium has no stable isotope, so this crystal is radioactive.", "Without spin–orbit coupling, the gap in r²SCAN+rVV10 of a compound of Pb, Bi or Po can be far wider than the real one, as it is in PbTe and Bi₂Te₃.", "With spin–orbit coupling a gap in r²SCAN+rVV10 is usually too narrow, so it needn't be nearer the real one than the gap without."], "structure": {"cell": {"a": 7.965, "b": 13.796, "c": 9.251, "beta": 106.68}, "sites": [["Cs", "2a", 0, 0, 0], ["Cs", "4g", 0, 0.3342, 0], ["Pm", "2d", 0, 0.5, 0.5], ["Bi", "4h", 0, 0.1667, 0.5], ["Te", "4i", 0.2297, 0, 0.6944], ["Te", "8j", 0.2326, 0.3325, 0.695]], "relaxed_in": "r²SCAN+rVV10", "before_relaxation": {"source": "a calculated one from the Alexandria database", "space_group": "C2/m", "cell": {"a": 8.083, "b": 13.999, "c": 9.329, "beta": 106.79}, "sites": [["Cs", "2a", 0, 0, 0], ["Cs", "4g", 0, 0.3333, 0], ["Pm", "2d", 0, 0.5, 0.5], ["Bi", "4h", 0, 0.1666, 0.5], ["Te", "4i", 0.2298, 0, 0.6926], ["Te", "8j", 0.2314, 0.3328, 0.6927]]}}, "values": {"formation_energy_eV_per_atom": -1.051, "energy_above_hull_meV_per_atom": 5, "band_gap_eV": 2.05, "gap_is_direct": false, "least_direct_gap_eV": 2.16, "density_g_per_cm3": 5.89, "volume_Å3_per_atom": 40.57, "magnetic_order_without_4f_moments": "none", "formation_energy_with_spin_orbit_eV_per_atom": -1.004, "band_gap_with_spin_orbit_eV": 1.32, "least_direct_gap_with_spin_orbit_eV": 1.47, "dimensions_of_bonding": 3, "is_polar": false, "nearest_neighbours_Å": {"Bi–Te": 3.16, "Pm–Te": 3.18, "Cs–Te": 3.78}, "neighbours": {"Cs1": "6 Te (2 at 3.78 and 4 at 3.79 Å)", "Cs2": "6 Te at 3.79 Å", "Pm": "6 Te at 3.18 Å [PmTe₆ octahedron, angles 87 to 93°]", "Bi": "6 Te at 3.16 Å [BiTe₆ octahedron, angles 87 to 93°]", "Te1": "2 Bi at 3.16 Å, 1 Pm at 3.18 Å and 3 Cs (1 at 3.78 and 2 at 3.79 Å)", "Te2": "2 Bi at 3.16 Å, 1 Pm at 3.18 Å and 3 Cs at 3.79 Å"}, "lowest_mixture_of_other_formulas": [{"formula": "CsBiTe2", "space_group": "R-3m", "share_of_atoms": 0.667, "formation_energy_eV_per_atom": -0.742, "structure_is_by_analogy": true}, {"formula": "CsPmTe2", "space_group": "R-3m", "share_of_atoms": 0.333, "formation_energy_eV_per_atom": -1.684, "structure_is_by_analogy": true}], "energy_above_that_mixture_meV_per_atom": 5}, "notes_on_the_results": {"notes": ["Through its 6 Te, Pm shares edges with 6 Bi. Through its 6 Te, Bi shares edges with 3 Pm and 3 Bi. That count leaves out Cs.", "Formation energies here have false steps from one lanthanide to the next. The energy above the hull mostly cancels these steps. These calculations overstate the lanthanides' contraction. In our r²SCAN tests against measured cells, insulators' volumes were typically 2% too large with Pr or Nd and 1 to 2% too small with Dy to Tm, against 0.5% too large with Y, La or Lu.", "No moments survive from a start with parallel spins.", "The band gap is indirect, from the zone-boundary point k = (0, 1, 0.5) to the zone-boundary point k = (0, 0, 0.5). The least direct gap lies at the zone-boundary point k = (0, 0, 0.5). Here k is in the reciprocal axes of the conventional cell.", "The earlier builds can't add it with PAW files that hold 4f electrons in the core. The two runs' gaps are 1.32 eV with the coupling and 2.05 eV without it, and the gap that is given adds that change to the ground state's own."], "on_the_method": {"known_error": "On compounds with a large volume per atom in our tests, it missed measured formation enthalpies by 0.06 eV per atom and volumes by 1.7% on average. Its competing phases and elements may have used any of our builds. Put on one zero, their energies agreed within 0.13 meV per atom in nine of ten, but about one magnetic run in fifty ended in another state."}}, "run_times": {"relaxation_and_ground_state": ["The learned potential PET-OMat, first guess at the structure, which DFT may not use (12 atoms): 8 s on 4 vCPUs (AMD EPYC).", "Our DFT code, r²SCAN+rVV10 single point (12 atoms, 3×3×3 k-mesh, spin-polarised): 29 s on 4 vCPUs (Intel Xeon).", "Our DFT code, r²SCAN+rVV10 relaxation, 2 runs (12 atoms): 16 s (3×3×3 k-mesh, 6 steps) and 16 s (100 k-points, 2 steps) on 16 vCPUs (Intel Xeon).", "Our DFT code, r²SCAN+rVV10 single point with band energies, 2 runs (12 atoms, 3×3×3 k-mesh): 20 s (bands at 33 k-points) and 22 s (bands at 65 k-points) on 16 vCPUs (Intel Xeon).", "Our DFT code, r²SCAN+rVV10 single point with band energies (12 atoms, 18 k-points, bands at 10 k-points): 36 s on 4 vCPUs (Intel Xeon).", "Our DFT code, r²SCAN+rVV10+SOC single point with band energies (12 atoms, 18 k-points, bands at 10 k-points, with a search for the band edges over many further k-points): 4.1 min on 4 vCPUs (Intel Xeon).", "Together these used 41 vCPU-minutes."]}}